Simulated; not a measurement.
{"formula": "Na(O2)4", "space_group": "R-3m", "property": "relaxed structure and formation energy", "method": {"name": "r²SCAN", "program": "dft", "known_error": "On oxides and halides in our tests, it missed measured formation enthalpies by 0.07 eV per atom and volumes by 1% on average. Its competing phases and elements may have used any of our builds. Put on one zero, their energies agreed within 0.13 meV per atom in nine of ten, but about one magnetic run in fifty ended in another state."}, "notes": ["The hull is built from a list of measured and predicted phases of these elements, in the same method. Most of those were relaxed by a learned potential and then loosely by DFT, which in a few left the potential's cell as it was.", "A label such as O1 counts that element's sites, in the structure's order.", "The formation energy is relative to bcc Na and O₂ molecules.", "r²SCAN can give a metal moments that are too large, or that the real one lacks, and can choose the wrong order."], "caution": "Some of these results are doubtful; see the notes after them.", "structure": {"cell": {"a": 5.925, "c": 13.32}, "sites": [["Na", "3a", 0, 0, 0], ["O", "6c", 0, 0, 0.4548], ["O", "18h", 0.162, 0.838, 0.787]], "relaxed_in": "r²SCAN", "before_relaxation": {"source": "a guess, made by putting other elements into another crystal's structure, and relaxing or resizing it with learned potentials", "space_group": "Cm", "cell": {"a": 8.831, "b": 6.035, "c": 5.649, "beta": 127.29}, "sites": [["Na", "2a", 0, 0, 0], ["O", "2a", 0.05, 0, 0.4636], ["O", "2a", 0.5778, 0, 0.8985], ["O", "2a", 0.6635, 0, 0.7923], ["O", "2a", 0.9484, 0, 0.543], ["O", "4b", 0.2636, 0.2539, 0.2225], ["O", "4b", 0.3575, 0.2423, 0.1289]]}}, "values": {"formation_energy_eV_per_atom": -0.285, "energy_above_hull_meV_per_atom": 19, "cohesive_energy_eV_per_atom": 2.93, "band_gap_eV": 0.0, "states_at_fermi_level_per_eV_per_atom": 0.04, "unenhanced_sommerfeld_coefficient_mJ_per_K2_per_mol_of_atoms": 0.09, "density_g_per_cm3": 1.86, "volume_Å3_per_atom": 15.0, "magnetic_order": "ferrimagnetic", "kind_of_order_is_decided_in_this_method": false, "net_moment_μB_per_formula_unit": 3.0, "dimensions_of_bonding": 3, "is_polar": false, "nearest_neighbours_Å": {"O–O": 1.2, "Na–O": 2.38}, "neighbours": {"Na": "6 O at 2.38 Å [NaO₆ octahedron, angles 80 to 100°]", "O1": "1 O at 1.20 Å", "O2": "1 O at 1.24 Å and 1 Na at 2.38 Å"}, "lowest_mixture_of_other_formulas": [{"formula": "O2", "space_group": "C2/m", "share_of_atoms": 0.667, "formation_energy_eV_per_atom": -0.028, "structure_is_from": "the Materials Project"}, {"formula": "NaO2", "space_group": "Pnnm", "share_of_atoms": 0.333, "formation_energy_eV_per_atom": -0.856, "structure_is_from": "the Materials Project"}], "energy_above_that_mixture_meV_per_atom": 19}, "notes_on_the_results": {"notes": ["DFT reaches this structure both by itself and after a learned potential has taken the relaxation's first steps. No distortion of lower symmetry was looked for, except any that an order of spins or orbitals brings, so the crystal may be unstable against one.", "The states at the Fermi level are averaged over about 0.1 eV. Its bands overlap so little that this average may be what gives it most of them, so they and the Sommerfeld coefficient are only rough.", "The crystal's relaxation began in space group Cm with 9 atoms in the primitive cell, and ended within 0.03 Å of the higher symmetry of space group R-3m.", "Learned potentials relaxed some other structures of this formula and put them higher, and DFT didn't calculate them, so one may still be lower.", "The magnetic order is undecided, since the lowest states are too close to rank with confidence.", "Any gap is under 0.05 eV, as the valence and conduction bands touch or nearly do. They are at most 0.02 eV apart. The crystal's O₂ or O₃ groups have unpaired electrons, which r²SCAN spreads into a band. The superoxides of K, Rb and Cs are really insulators (Kováčik et al., 2012, arXiv:1206.1423), and this crystal may well be one too."]}, "run_times": {"relaxation_and_ground_state": ["The learned potential PET-MAD, first guess at the structure, which DFT may not use (9 atoms): 17 s on 4 vCPUs (Intel Xeon).", "r²SCAN single point, 31 runs: from 7 s (9 atoms, 5×5×5 k-mesh, spin-polarised, light settings) to 20 s (18 atoms, 48 k-points, spin-polarised, light settings) on 4 vCPUs, summing to 6.7 min.", "r²SCAN single point, 6 runs (spin-polarised): from 6 s (18 atoms, 72 k-points, light settings) to 14 s (18 atoms, 98 k-points, light settings) on 16 vCPUs, summing to 53 s.", "r²SCAN relaxation, 15 runs (spin-polarised): from 5 s (9 atoms, 144 k-points, 2 steps) to 2.4 min (9 atoms, 7×7×7 k-mesh, 33 steps) on 16 vCPUs, summing to 8.3 min.", "r²SCAN single point, 4 runs (9 atoms, spin-polarised, light settings): from 17 s (100 k-points) to 91 s (144 k-points) on 4 vCPUs, summing to 2.4 min.", "r²SCAN relaxation, unconverged (18 atoms, 168 k-points, spin-polarised, 41 steps): 1.7 min on 16 vCPUs (AMD EPYC).", "r²SCAN single point with band energies, 6 runs (9 atoms, 9×9×9 k-mesh, spin-polarised): from 17 s (bands at 30 k-points) to 52 s (bands at 14 k-points) on 16 vCPUs, summing to 2.4 min.", "Together these used 4.2 vCPU-hours."]}}